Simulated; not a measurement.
{"formula": "TiSn2O4", "space_group": "P4_2/mbc", "property": "a calculation that gave no result", "of": {"calculation": "a core-hole calculation", "settings": {"element": "Ti", "functional": "hse06"}}, "method": {"name": "a core-hole calculation in HSE06, for the crystal as relaxed in r²SCAN", "program": "dft"}, "notes": ["The remaining notes are on the crystal's structure and ground state.", "The gap in r²SCAN is typically 20 to 30% too narrow, by our tests."], "structure": {"cell": {"a": 8.535, "c": 5.922}, "sites": [["Ti", "4d", 0, 0.5, 0.25], ["Sn", "8h", 0.148, 0.1633, 0], ["O", "8g", 0.3366, 0.8366, 0.25], ["O", "8h", 0.0979, 0.6191, 0]], "relaxed_in": "r²SCAN", "starting_structure": "a calculated one from the Materials Project"}, "ground_state": {"method": "r²SCAN", "program": "dft", "energy_above_hull_meV_per_atom": 23, "magnetic_order": "none"}, "notes_on_the_results": {"notes": ["The DFT code gave no binding energy, since with the hole the supercell's moments or occupations changed by more than it allows for a hole."]}, "run_times": {"this_calculation": ["HSE06 single point (28 atoms, 16 k-points): 36 s on 16 vCPUs (AMD EPYC).", "r²SCAN DFPT permittivity and Born charges with their ground state (28 atoms, 54 k-points, 54-point k-mesh for the density and further k-points of its own for the field's response): 76 s on 16 vCPUs (AMD EPYC).", "pydefect, image-charge correction: 2 s on 4 vCPUs (AMD EPYC).", "HSE06 ΔSCF core-level binding energy from a ground state and a spin-polarised core-hole run, with its final state rejected (56 atoms, 2×2×2 k-mesh): 20 min on 32 vCPUs (AMD EPYC).", "Together these used 11 vCPU-hours."]}}